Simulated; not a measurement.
{"material": "HfO2 with Ba on 3.12% of the cation sites and compensating vacancies on 1.56% of the O sites, as a (001) film at -3% biaxial strain", "wanted": "its permittivity, stiffness and piezoelectric constants", "series": ["Fluorite oxides with 1 Ba on cation sites and 1 anion vacancy, in a cell of 32 formula units, as a (001) film at -3% strain: the host changes", "HfO2 with 1 X on cation sites and 1 anion vacancy, in a cell of 32 formula units, as a (001) film at -3% strain: the element X changes", "HfO2 with 1 Ba on cation sites and 1 anion vacancy, in a cell of 32 formula units, as a (001) film: the strain changes"], "method": "Plane-wave PAW DFT in our DFT code, at 0 K, in a neutral periodic cell of 32 formula units, Hf31BaO63, with a smooth cutoff centred at 570 eV (510 in HSE06). Structures were searched with the learned potential PET-MAD, and relaxed on the forces of r²SCAN+rVV10. The cations are in one fixed quasi-random arrangement. Vacancies and guest anions are on the lowest sites that a search of each stress-free phase found. The search for the tetragonal phase leans against forms in which Hf and Zr lose their eighth bond, so such a form can lie lower. The film is a bulk cell with no surfaces, whose plane is held at this strain from the same composition's stress-free polar phase (positive is tensile). It can stretch and shear out of that plane. The other phases are clamped to that plane, each in the lowest of the orientations that fit it best. One that wasn't found may last in an orientation that fits less well. Values in r²SCAN, PBEsol and LDA are each relaxed again in that functional, on its own lattice. Gaps are between the last filled and the first empty level on four k-points that include Γ, after a search for lower electronic states, and HSE06's are on the r²SCAN+rVV10 structures. Optical permittivities and Born charges are by perturbation theory, on k-points that our DFT code refines. The ions' harmonic response, the stiffness and the Berry phases are by finite differences on the k-point (¼, ¼, ¼).", "definitions": "Permittivities are relative and at fixed strain, stiffnesses are at fixed field, and piezoelectric constants are the proper ones. All are those of one domain, with no part from moving walls, hopping defects or a change of phase. Axes 1, 2 and 3 are x, y and z, which lie along or near each cell's a, b and c. In the polar phase a is the long axis, and c points along the polarisation as counted from the fluorite structure. The tetragonal phase has a cell like the fluorite's, and its fourfold axis is that of its largest shift, which is usually a. d33f is along the normal of the film, with the plane across it clamped. A mean is a third of the trace. Stiffnesses are the slopes of the stress in the strained state, and C13 is that of σ3. The effective polar frequency is that at which one vibration with all the Born charges' strength would give the ions' part of the permittivity. The shifts are means along axis 3, for a field or a strain along it, and linearity is tested only there. Coordinations are Hoppe's effective ones.", "known_errors": ["Mean errors of r²SCAN+rVV10 against measurements at room temperature, with marks that were set beforehand: monoclinic and polar fluorites' static permittivity, 17% on 4 values (mark 25%); bulk yttria-stabilised zirconia's static permittivity, 21% on 4 values (mark 20%) and 44% on 1 change with doping, which misses; doped tetragonal and cubic films' static permittivity, 41% on 6 values (mark 25%), which misses; yttria-stabilised zirconia's optical permittivity, 9% on 1 value (mark 10%).", "For HfO2 and its alloys alone, the sizes were off by these amounts: static permittivity −31 to +145% (8 values).", "For ZrO2 and its alloys alone, the sizes were off by these amounts: static permittivity −11 to +27% (6 values); optical permittivity +9% (1 value).", "Laboratories differ by up to about half on these permittivities. Stiffnesses, piezoelectric constants, strained films and uncompensated vacancies weren't checked against measurements.", "Against denser k-meshes, in one or two doped cells, the semilocal permittivities, stiffnesses and e33 moved by 0.2% at most, and the shears' e by under 2%, but the one k-point splits tetragonal HfO2's two equal principal values by up to 6%.", "In 16 polar cells VASP, along our DFT code's patterns of shifts, differed on average by 2.9% in the ions' part of ε33, 3.7% in e33 and 0.6% in C33.", "In 3 doped hafnias, the standard deviation between two or three quasi-random arrangements was 0 to 2% in the monoclinic phase's mean static permittivity, 1 to 5% in the polar one's, 18 to 39% in the tetragonal one's and 7 to 43% in e33.", "In 5 doped zirconias, the standard deviation between two or three quasi-random arrangements was 0 to 1% in the monoclinic phase's mean static permittivity, 1 to 10% in the polar one's, 2 to 7% in the tetragonal one's and 3 to 32% in e33."], "doubts": ["Some of these results are doubtful; see the notes after them."], "phases": {"polar orthorhombic (Pca2₁)": {"mean_static_permittivity": {"r²SCAN+rVV10": 19.5, "r²SCAN": 19.8, "PBEsol": 20.6, "LDA": 19.8}, "static_permittivity_normal_to_the_film": {"r²SCAN+rVV10": 21.7, "r²SCAN": 21.9, "PBEsol": 22.5, "LDA": 21.6}, "static_permittivity_11_22_33": {"r²SCAN+rVV10": [17.2, 19.4, 21.7], "r²SCAN": [17.7, 19.9, 21.9], "PBEsol": [18.3, 21.0, 22.5], "LDA": [17.5, 20.3, 21.6]}, "mean_optical_permittivity": {"r²SCAN+rVV10": 4.75, "r²SCAN": 4.72, "PBEsol": 5.16, "LDA": 5.18}, "e33_C_per_m2": {"r²SCAN+rVV10": -0.6, "r²SCAN": -0.4, "PBEsol": -0.56, "LDA": -0.81}, "e31_C_per_m2": {"r²SCAN+rVV10": -0.72, "r²SCAN": -0.78, "PBEsol": -0.68, "LDA": -0.6}, "e32_C_per_m2": {"r²SCAN+rVV10": -1.75, "r²SCAN": -1.68, "PBEsol": -1.69, "LDA": -1.72}, "e15_C_per_m2": {"r²SCAN+rVV10": 0.0, "r²SCAN": -0.02, "PBEsol": 0.02, "LDA": 0.06}, "e24_C_per_m2": {"r²SCAN+rVV10": 0.74, "r²SCAN": 0.74, "PBEsol": 0.78, "LDA": 0.8}, "d33f_pm_per_V": {"r²SCAN+rVV10": -1.45, "r²SCAN": -0.96, "PBEsol": -1.39, "LDA": -1.94}, "C11_C22_C33_GPa": {"r²SCAN+rVV10": [478, 382, 420], "r²SCAN": [469, 385, 421], "PBEsol": [455, 364, 403], "LDA": [482, 379, 420]}, "C23_C13_C12_GPa": {"r²SCAN+rVV10": [153, 149, 212], "r²SCAN": [153, 144, 205], "PBEsol": [148, 146, 204], "LDA": [155, 159, 221]}, "C44_C55_C66_GPa": {"r²SCAN+rVV10": [101, 108, 152], "r²SCAN": [100, 103, 148], "PBEsol": [93, 100, 142], "LDA": [98, 107, 150]}, "gap_eV": {"r²SCAN+rVV10": 4.59, "r²SCAN": 4.61, "PBEsol": 4.01, "LDA": 3.99, "HSE06": 5.69}, "lattice_constants_A": {"r²SCAN+rVV10": [5.095, 4.869, 5.175], "r²SCAN": [5.111, 4.882, 5.189], "PBEsol": [5.091, 4.87, 5.176], "LDA": [5.046, 4.829, 5.133]}, "what_explains_them_in_r²SCAN+rVV10": {"angles_deg": [90.1, 90.2, 90.0], "volume_per_cation_site_A3": 32.09, "density_g_per_cm3": 10.798, "by_element": {"Ba": {"coordination": 6.8, "bond_A": 2.567, "bader_charge_e": 1.51, "mean_born_charge_e": 2.9, "shift_against_O_pm_per_MV_per_cm": 0.6, "shift_against_O_pm_per_percent_of_strain": -1.33}, "Hf": {"coordination": 6.7, "bond_A": 2.105, "bader_charge_e": 2.71, "mean_born_charge_e": 5.19, "shift_against_O_pm_per_MV_per_cm": 0.69, "shift_against_O_pm_per_percent_of_strain": -0.64}, "O": {"coordination": 3.3, "bond_A": 2.104, "bader_charge_e": -1.36, "mean_born_charge_e": -2.6}}, "mean_stress_in_the_plane_GPa": -15.1, "anions'_mean_polar_shift_A": 0.313, "vacancies'_and_guest_anions'_sites": [{"what": "anion vacancy", "bonded_sites": ["Ba", "Hf", "Hf"], "nearest_dopant_A": 2.0}], "effective_polar_frequency_per_cm": 330, "ions'_part_of_the_permittivity_33": {"linear": 17.0, "between fields of ±1 MV/cm": 17.0}, "with_the_ions_clamped": {"e33_C_per_m2": 0.63, "C33_GPa": 460}, "ions'_part_of_e33_C_per_m2": {"linear": -1.23, "between strains of ±0.5%": -1.23}}}, "tetragonal (P4₂/nmc)": {"not_found": "It distorted past our own limits for counting it as that phase. It ended 0.36 Å rms from the pure tetragonal phase, with 6 atoms over 0.7 Å from its sites, and 30% of the way to the antipolar phase."}, "monoclinic (P2₁/c)": {"orientation": "It has its long axis (when stress-free) along the film's normal and its twofold axis in the film's plane.", "mean_static_permittivity": {"r²SCAN+rVV10": 16.6, "r²SCAN": 16.9, "PBEsol": 17.5, "LDA": 16.8}, "static_permittivity_normal_to_the_film": {"r²SCAN+rVV10": 15.0, "r²SCAN": 15.2, "PBEsol": 15.5, "LDA": 14.8}, "static_permittivity's_principal_values": {"r²SCAN+rVV10": [14.3, 17.4, 18.1], "r²SCAN": [14.5, 17.9, 18.4], "PBEsol": [14.9, 18.4, 19.1], "LDA": [14.4, 17.6, 18.3]}, "mean_optical_permittivity": {"r²SCAN+rVV10": 4.63, "r²SCAN": 4.59, "PBEsol": 5.01, "LDA": 5.05}, "gap_eV": {"r²SCAN+rVV10": 4.55, "r²SCAN": 4.58, "PBEsol": 3.95, "LDA": 3.9, "HSE06": 5.66}, "lattice_constants_A": {"r²SCAN+rVV10": [5.095, 4.869, 5.382], "r²SCAN": [5.111, 4.882, 5.413], "PBEsol": [5.091, 4.87, 5.396], "LDA": [5.046, 4.829, 5.343]}, "what_explains_them_in_r²SCAN+rVV10": {"angles_deg": [97.4, 90.1, 90.0], "volume_per_cation_site_A3": 33.1, "density_g_per_cm3": 10.47, "by_element": {"Ba": {"coordination": 5.9, "bond_A": 2.529, "bader_charge_e": 1.52, "mean_born_charge_e": 2.92, "shift_against_O_pm_per_MV_per_cm": 0.62}, "Hf": {"coordination": 6.5, "bond_A": 2.098, "bader_charge_e": 2.7, "mean_born_charge_e": 5.14, "shift_against_O_pm_per_MV_per_cm": 0.42}, "O": {"coordination": 3.3, "bond_A": 2.098, "bader_charge_e": -1.35, "mean_born_charge_e": -2.58}}, "mean_stress_in_the_plane_GPa": -14.1, "vacancies'_and_guest_anions'_sites": [{"what": "anion vacancy", "bonded_sites": ["Ba", "Hf", "Hf"], "nearest_dopant_A": 2.0}], "effective_polar_frequency_per_cm": 362, "ions'_part_of_the_permittivity_33": {"linear": 10.5, "between fields of ±1 MV/cm": 10.5}}}}, "changes": {"from": "HfO2 with Ba on 3.12% of the cation sites and compensating vacancies on 1.56% of the O sites, as a (001) film at 0% biaxial strain", "the polar phase's static permittivity normal to the film": {"r²SCAN+rVV10": -0.5, "r²SCAN": -1.1, "PBEsol": -0.7, "LDA": -0.3, "methods_agree_on_the_sign": "yes"}, "the polar phase's e33, in C/m²": {"r²SCAN+rVV10": 0.81, "r²SCAN": 0.89, "PBEsol": 0.79, "LDA": 0.7, "methods_agree_on_the_sign": "yes"}, "the polar phase's d33 with its plane clamped, in pm/V": {"r²SCAN+rVV10": 2.26, "r²SCAN": 2.41, "PBEsol": 2.31, "LDA": 2.08, "methods_agree_on_the_sign": "yes"}, "the monoclinic phase's static permittivity normal to the film, with its long axis (when stress-free) along the film's normal and its twofold axis in the film's plane": {"r²SCAN+rVV10": -0.1, "r²SCAN": -0.4, "PBEsol": -0.3, "LDA": -0.2, "methods_agree_on_the_sign": "too close to tell"}}, "r²SCAN+rVV10_structure_of_the_polar_phase": {"cell_A": [[10.19, 0.0, 0.0], [0.0, 9.737, 0.0], [-0.04, -0.013, 10.35]], "fractional_positions": {"Ba": "0.0068 0.0429 0.0069", "Hf": "0.9793 0.9879 0.5050; 0.0133 0.7608 0.7549; 0.0140 0.7590 0.2522; 0.9832 0.4799 0.9988; 0.9806 0.4919 0.5019; 0.0176 0.2602 0.7383; 0.0116 0.2653 0.2697; 0.7667 0.9844 0.7469; 0.7644 0.9860 0.2508; 0.7394 0.7637 0.0015; 0.7314 0.7585 0.5005; 0.7668 0.4867 0.7507; 0.7653 0.4896 0.2476; 0.7258 0.2565 0.0004; 0.7274 0.2567 0.4978; 0.4802 0.9850 0.0005; 0.4801 0.9856 0.5006; 0.5180 0.7586 0.7513; 0.5160 0.7588 0.2501; 0.4886 0.4939 0.9982; 0.4814 0.4891 0.4977; 0.5190 0.2563 0.7465; 0.5140 0.2577 0.2489; 0.2651 0.9826 0.7521; 0.2641 0.9838 0.2547; 0.2297 0.7564 0.0009; 0.2291 0.7583 0.5017; 0.2673 0.4917 0.7462; 0.2637 0.4904 0.2441; 0.2543 0.2642 0.9872; 0.2359 0.2576 0.4955", "O": "0.8686 0.8522 0.8728; 0.8754 0.8438 0.6249; 0.8707 0.8495 0.3798; 0.8714 0.8391 0.1342; 0.9362 0.5788 0.8191; 0.8112 0.5838 0.5674; 0.9342 0.5817 0.3175; 0.8129 0.5771 0.0607; 0.8754 0.3336 0.8762; 0.8759 0.3495 0.6235; 0.8656 0.3516 0.3785; 0.8836 0.3395 0.1268; 0.9416 0.0772 0.7588; 0.8023 0.0766 0.5465; 0.9390 0.0812 0.3026; 0.7872 0.0869 0.0749; 0.6186 0.8970 0.8785; 0.6262 0.8967 0.6259; 0.6175 0.8953 0.3765; 0.6242 0.8980 0.1271; 0.6869 0.6616 0.8133; 0.5609 0.6623 0.5644; 0.6844 0.6601 0.3165; 0.5666 0.6634 0.0673; 0.6218 0.3976 0.8727; 0.6277 0.3973 0.6241; 0.6174 0.3975 0.3734; 0.6298 0.3953 0.1247; 0.6860 0.1592 0.8149; 0.5589 0.1611 0.5663; 0.6820 0.1628 0.3150; 0.5453 0.1676 0.0593; 0.3717 0.8466 0.8771; 0.3771 0.8488 0.6274; 0.3691 0.8467 0.3774; 0.3795 0.8505 0.1257; 0.4364 0.5863 0.8158; 0.3130 0.5848 0.5659; 0.4321 0.5830 0.3112; 0.3133 0.5802 0.0622; 0.3773 0.3542 0.8679; 0.3798 0.3486 0.6216; 0.3670 0.3508 0.3696; 0.3828 0.3546 0.1215; 0.4300 0.0878 0.8196; 0.3091 0.0829 0.5662; 0.4337 0.0841 0.3170; 0.2900 0.0813 0.0645; 0.1277 0.8872 0.8714; 0.1255 0.8976 0.6265; 0.1183 0.8982 0.3803; 0.1370 0.8778 0.1367; 0.1821 0.6558 0.8186; 0.0625 0.6611 0.5710; 0.1846 0.6589 0.3229; 0.0698 0.6420 0.0787; 0.1260 0.3943 0.8749; 0.1307 0.3961 0.6230; 0.1207 0.4029 0.3756; 0.1267 0.3542 0.1187; 0.1795 0.1570 0.8219; 0.0580 0.1729 0.5434; 0.1841 0.1620 0.3105"}}, "notes_on_the_results": {"doubts": ["The methods disagree widely on the polar phase's e33, in C/m²: from -0.81 to -0.4."]}, "run_times": ["one phase's search with PET-MAD, and its r²SCAN+rVV10 relaxations in our DFT code, 3 runs (95 atoms): 402 to 1,576 s each on 4 vCPUs (AMD EPYC).", "one phase's search with PET-MAD, and its r²SCAN+rVV10 relaxations in our DFT code, 3 runs (95 atoms): 606 to 2,092 s each on 8 vCPUs (AMD EPYC).", "one phase's r²SCAN+rVV10 relaxations in our DFT code as a clamped film, with starts and steps from PET-MAD, 3 runs (95 atoms): 154 to 304 s each on 8 vCPUs (AMD EPYC, Intel Xeon).", "r²SCAN+rVV10 relaxations and responses to fields and strains, for 2 phases, in our DFT code (95 atoms): 1,781 s on 16 vCPUs (AMD EPYC).", "the phases relaxed again in r²SCAN, in our DFT code, with steps from PET-MAD (95 atoms): 162 s on 8 vCPUs (AMD EPYC).", "r²SCAN relaxations and responses to fields and strains, for 2 phases, in our DFT code (95 atoms): 1,056 s on 16 vCPUs (AMD EPYC).", "the phases relaxed again in PBEsol, in our DFT code, with steps from PET-MAD (95 atoms): 406 s on 8 vCPUs (Intel Xeon).", "PBEsol relaxations and responses to fields and strains, for 2 phases, in our DFT code (95 atoms): 1,263 s on 16 vCPUs (Intel Xeon 6975P-C).", "the phases relaxed again in LDA, in our DFT code, with steps from PET-MAD (95 atoms): 405 s on 8 vCPUs (Intel Xeon).", "LDA relaxations and responses to fields and strains, for 2 phases, in our DFT code (95 atoms): 918 s on 16 vCPUs (AMD EPYC).", "HSE06 single points in our DFT code, with a search for lower electronic states (95 atoms): 22 s on one H100."]}